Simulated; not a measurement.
{"series": "Ru in place of Al at the grain boundaries of CoAl (CsCl type)", "what_changes": "the boundary", "about": "These values are gathered from the members' own records, and the series may have further members that aren't given here. A pair of members is compared in the methods that have both. The methods disagree on it if two put it in opposite orders, each by more than any stated margin, and it's otherwise too close to tell if one is within that margin. Signs are counted likewise. A percentage is null where the mean size is within the margin. Agreement between methods doesn't show that they're right.", "quantities": [{"quantity": "segregation energy, in eV: the guest's lowest form at the boundary less its lowest in the bulk, so negative where it's bound", "methods_and_checks": ["A guest is kept to its named sort of site, in the bulk too, though it may prefer another. In our tests on 6 cases in conducting compounds, twice the area moved the lowest segregation energy by 0.03 eV on average (3% of the mean size, and at most 0.05 eV), and the change in the work of separation by 0.02 eV on average (2% of the mean size, and at most 0.03 eV). Harder searches on other potentials found a form over 0.05 eV lower, in the bulk or at the boundary, in 1 of 20 random cases, and on the faces in 1 of 20. The wider cells were of NiAl, RuAl and TiN, the searches were in those, ZrN and TaN, and neither had a silicide or an antisite. Too few measurements could be compared to pass or fail our segregation energies in conducting compounds. Against the only one, a loosely measured free energy in NiAl, r²SCAN bound the guest too strongly, by 438% of the measured size."], "members": [{"member": "Σ3 (112)[1-10] symmetric tilt boundary"}, {"member": "Σ5 (310)[001] symmetric tilt boundary"}]}, {"quantity": "change in the ideal work of separation, in eV for each guest, when the boundary is parted into two free faces, with the guest in its lowest form on or just under either face", "methods_and_checks": ["A guest is kept to its named sort of site, in the bulk too, though it may prefer another. In our tests on 6 cases in conducting compounds, twice the area moved the lowest segregation energy by 0.03 eV on average (3% of the mean size, and at most 0.05 eV), and the change in the work of separation by 0.02 eV on average (2% of the mean size, and at most 0.03 eV). Harder searches on other potentials found a form over 0.05 eV lower, in the bulk or at the boundary, in 1 of 20 random cases, and on the faces in 1 of 20. The wider cells were of NiAl, RuAl and TiN, the searches were in those, ZrN and TaN, and neither had a silicide or an antisite. Too few measurements could be compared to pass or fail our changes to cohesion in conducting compounds. r²SCAN had the right sign for 0 of 2 guests that mechanical tests find to strengthen NiAl's boundaries, or for 2 of 2 with the guest left where the cut finds it. No other compound was checked."], "members": [{"member": "Σ3 (112)[1-10] symmetric tilt boundary"}, {"member": "Σ5 (310)[001] symmetric tilt boundary"}]}]}